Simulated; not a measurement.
{"formula": "Ca3AsP", "space_group": "C2/c", "property": "electric field gradients and quadrupole couplings", "method": {"name": "r²SCAN+rVV10", "program": "dft", "known_error": "In our tests on 74 crystals, 83 quadrupole couplings of various elements lay typically 10% from the measured ones, and within 25% four times in five, though small ones can be far off."}, "notes": ["The gradients are for atoms at rest. Vzz is the tensor's principal value of largest size. A coupling is the size of eQVzz/h, for the isotope's tabulated quadrupole moment Q (Stone, IAEA, INDC(NDS)-0833, 2021). A site's number counts its element's sites in the structure's order.", "The remaining notes are on the crystal's structure and ground state.", "The gap in r²SCAN+rVV10 is typically 20 to 30% too narrow, by our tests."], "values": {"sites": {"Ca1": {"Vzz_1e21_V_per_m2": -3.9, "asymmetry": 0.67, "isotope": "43Ca", "quadrupole_coupling_size_MHz": 3.85, "highest_NQR_line_MHz": 0.786}, "Ca2": {"Vzz_1e21_V_per_m2": 3.09, "asymmetry": 0.34, "isotope": "43Ca", "quadrupole_coupling_size_MHz": 3.04, "highest_NQR_line_MHz": 0.645}, "Ca3": {"Vzz_1e21_V_per_m2": 3.31, "asymmetry": 0.19, "isotope": "43Ca", "quadrupole_coupling_size_MHz": 3.27, "highest_NQR_line_MHz": 0.698}, "As1": {"Vzz_1e21_V_per_m2": -3.19, "asymmetry": 0.63, "Vzz_axis": "along b", "isotope": "75As", "quadrupole_coupling_size_MHz": 24.0, "highest_NQR_line_MHz": 12.8}, "As2": {"Vzz_1e21_V_per_m2": 6.09, "asymmetry": 0.62, "Vzz_axis": "along b", "isotope": "75As", "quadrupole_coupling_size_MHz": 45.8, "highest_NQR_line_MHz": 24.3}, "P": {"Vzz_1e21_V_per_m2": 2.07, "asymmetry": 0.57}}}, "structure": {"cell": {"a": 14.839, "b": 10.415, "c": 7.48, "beta": 94.96}, "sites": [["Ca", "8f", 0.0839, 0.1313, 0.1084], ["Ca", "8f", 0.1187, 0.4657, 0.9621], ["Ca", "8f", 0.181, 0.1611, 0.6348], ["As", "4e", 0, 0.3577, 0.25], ["As", "4e", 0, 0.8913, 0.25], ["P", "8f", 0.2466, 0.4108, 0.7067]], "relaxed_in": "r²SCAN+rVV10", "starting_structure": "a calculated one from the Alexandria database"}, "ground_state": {"method": "r²SCAN+rVV10", "program": "dft", "energy_above_hull_meV_per_atom": 107, "magnetic_order": "none"}, "notes_on_the_results": {"notes": ["By Löwdin's projections, As1's p orbital along the axis of Vzz holds 1.46 electrons, and the two across it 1.45 each on average; As2's p orbital along the axis of Vzz holds 1.42 electrons, and the two across it 1.46 each on average. These counts move charge from anions to cations, so they compare only between sites with like neighbours, and to about 0.03 electron. In our tests an imbalance of under 0.2 electron followed the gradient poorly.", "The remaining notes are on the crystal's structure and ground state.", "Another structure of this formula, one from Alexandria in space group P2_1/c, lies 71 meV per atom below the crystal."]}, "run_times": {"this_property": ["r²SCAN+rVV10 single point with electric field gradients (20 atoms, 64 k-points): 15 s on 16 vCPUs (AMD EPYC).", "r²SCAN+rVV10 single point (20 atoms, 64 k-points): 21 s on 16 vCPUs (AMD EPYC).", "Together these used 9.6 vCPU-minutes."]}}